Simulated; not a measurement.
{"formula": "RbGeI2Br", "space_group": "Cm", "property": "electric field gradients and quadrupole couplings", "method": {"name": "r²SCAN+rVV10", "program": "dft", "known_error": "In our tests on 74 crystals, 83 quadrupole couplings of various elements lay typically 10% from the measured ones, and within 25% four times in five, though small ones can be far off."}, "notes": ["The gradients are for atoms at rest. Vzz is the tensor's principal value of largest size. A coupling is the size of eQVzz/h, for the isotope's tabulated quadrupole moment Q (Stone, IAEA, INDC(NDS)-0833, 2021).", "Spin–orbit coupling is left out, which can move the gradients at and beside I. In our tests it moved some heavy elements' by next to nothing, and Bi's in Bi₂Se₃ by over half."], "caution": "The crystal's structure or ground state is in some doubt; see the notes after the results.", "structure": {"cell": {"a": 8.396, "b": 8.285, "c": 5.557, "beta": 91.72}, "sites": [["Rb", "2a", 0, 0, 0], ["Ge", "2a", 0.514, 0, 0.4628], ["I", "4b", 0.2396, 0.2512, 0.5065], ["Br", "2a", 0.4918, 0, 0.0143]], "relaxed_in": "r²SCAN+rVV10", "starting_structure": "a calculated one, made by putting other elements into a structure from the Materials Project or the Crystallography Open Database and relaxing it with the learned potential PET-OMat"}, "values": {"sites": {"Rb": {"Vzz_1e21_V_per_m2": -0.55, "asymmetry": 0.51, "isotope": "87Rb", "quadrupole_coupling_size_MHz": 1.79, "highest_NQR_line_MHz": 0.931}, "Ge": {"Vzz_1e21_V_per_m2": -2.06, "asymmetry": 0.06, "isotope": "73Ge", "quadrupole_coupling_size_MHz": 9.74, "highest_NQR_line_MHz": 1.62}, "I": {"Vzz_1e21_V_per_m2": 43.5, "asymmetry": 0.02, "isotope": "127I", "quadrupole_coupling_size_MHz": 724, "highest_NQR_line_MHz": 217}, "Br": {"Vzz_1e21_V_per_m2": 32.0, "asymmetry": 0.0, "Vzz_axis": "towards a neighbouring Ge", "isotope": "79Br", "quadrupole_coupling_size_MHz": 239, "highest_NQR_line_MHz": 119}}}, "ground_state": {"method": "r²SCAN+rVV10", "program": "dft", "energy_above_hull_meV_per_atom": 31, "magnetic_order": "none"}, "notes_on_the_results": {"notes": ["By Löwdin's projections, Br's p orbital along the axis of Vzz holds 1.55 electrons, and the two across it 1.93 each on average. These counts move charge from anions to cations, so they compare only between sites with like neighbours, and to about 0.03 electron. In our tests such counts followed large changes of a gradient, but not always those of about 10%.", "The remaining notes are on the crystal's structure and ground state.", "The crystal's relaxation moved far from the starting structure.", "At its size, the gap in r²SCAN+rVV10 is typically 20 to 40% too narrow, by our tests, and can be under half the real one."]}, "run_times": {"this_property": ["r²SCAN+rVV10 single point with electric field gradients (5 atoms, 200 k-points): 26 s on 4 vCPUs (Intel Xeon).", "r²SCAN+rVV10 single point (5 atoms, 200 k-points): 38 s on 4 vCPUs (Intel Xeon).", "Together these used 4.3 vCPU-minutes."]}}